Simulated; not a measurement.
{"formula": "LaAuBi2", "space_group": "I4/mmm", "property": "Mössbauer parameters", "of": {"nucleus": "197Au"}, "method": {"name": "r²SCAN+rVV10", "program": "dft", "known_error": "Those of linear gold(I) were 11 to 38% too small, and those of square-planar gold(III) up to 1.9 mm/s off, most of all where the measured one is near zero."}, "notes": ["Spin–orbit coupling is left out, which can move the gradients at and beside Au and Bi. In our tests it moved some heavy elements' by next to nothing, and Bi's in Bi₂Se₃ by over half."], "caution": "The crystal's structure or ground state is in some doubt; see the notes after the results.", "values": {"sites": {"Au": {"isomer_shift_mm_per_s": null, "quadrupole_splitting_mm_per_s": -0.39, "Vzz_1e21_V_per_m2": -3.7, "asymmetry": 0, "Vzz_axis": "along c"}}}, "structure": {"cell": {"a": 4.662, "c": 20.361}, "sites": [["La", "4e", 0, 0, 0.1302], ["Au", "4d", 0, 0.5, 0.25], ["Bi", "4c", 0, 0.5, 0], ["Bi", "4e", 0, 0, 0.3393]], "relaxed_in": "r²SCAN+rVV10", "starting_structure": "a calculated one from the Alexandria database"}, "ground_state": {"method": "r²SCAN+rVV10", "program": "dft", "energy_above_hull_meV_per_atom": 66, "magnetic_order": "none"}, "notes_on_the_results": {"notes": ["The parameters are for atoms at rest. Velocities are for the γ ray of 77.3 keV. The splitting has the sign of eQVzz, for the ground level's tabulated quadrupole moment Q of +547 mb (Stone, IAEA, INDC(NDS)-0833, 2021).", "At Au the isomer shift comes out as +1.74 mm/s.", "By Löwdin's projections in the DFT code, Au's d orbitals hold 9.70 electrons, and dxy + dx²−y² − (dxz + dyz)/2 − dz² is +0.04, with z along the axis of Vzz. These counts move charge from anions to cations, so they compare only between sites with like neighbours, and to about 0.03 electron. A positive imbalance makes Vzz more positive, but uneven p orbitals, which aren't counted, often outweigh it.", "The isomer shift is against a source in Pt, from the density at the nucleus by a straight line that is fitted to the measured shifts of 12 sites. It misses those by nearly a fifth of their range, so the shift isn't given as a value.", "The remaining notes are on the crystal's structure and ground state.", "Another structure of this formula, one from the Materials Project in space group P4/nmm, lies 12 meV per atom below the crystal."]}, "run_times": {"this_property": ["r²SCAN+rVV10 single point with electric field gradients (8 atoms, 1,944 k-points): 81 s on 4 vCPUs (Intel Xeon).", "r²SCAN+rVV10 single point with electric field gradients on a coarser k-mesh as a check (8 atoms, 1,125 k-points): 73 s on 4 vCPUs (Intel Xeon).", "r²SCAN+rVV10 single point (8 atoms, 512 k-points): 48 s on 4 vCPUs (Intel Xeon).", "Together these used 13 vCPU-minutes."]}}